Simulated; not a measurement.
{"formula": "BaLaAlO4", "space_group": "P2_12_12_1", "property": "elastic stiffness", "method": {"name": "r²SCAN, from the stresses under strains of about 1% with the atoms relaxed, at 0 K", "program": "dft", "known_error": "In our tests of r²SCAN on semiconductors and insulators without moments, the bulk modulus was typically 6% from the measured one (167 crystals), and the shear modulus 4%, mostly too high (57)."}, "notes": ["The constants are the independent ones, in Voigt's notation, with x along a and y in the plane of a and b.", "The first three moduli are a polycrystal's, as Hill's means of Reuss's and Voigt's bounds, and they give the sound speeds and the Debye temperature. The hydrostatic bulk modulus is a single crystal's, in the limit of zero pressure. The minimum conductivity is Cahill's estimate of what vibrations alone would carry in the same solid fully disordered, at high temperature, and isn't the crystal's.", "An elastically stable crystal can still have unstable vibrations.", "The remaining notes are on the crystal's structure and ground state.", "The gap in r²SCAN is typically 20 to 30% too narrow, by our tests."], "structure": {"cell": {"a": 5.831, "b": 7.279, "c": 9.86}, "sites": [["Ba", "4a", 0.0126, 0.0859, 0.419], ["La", "4a", 0.0157, 0.2472, 0.8028], ["Al", "4a", 0.0174, 0.5271, 0.4161], ["O", "4a", 0.0053, 0.4154, 0.5753], ["O", "4a", 0.1177, 0.7496, 0.4492], ["O", "4a", 0.2414, 0.4359, 0.3159], ["O", "4a", 0.2409, 0.9874, 0.1726]], "relaxed_in": "r²SCAN", "starting_structure": "a calculated one from the Materials Project"}, "values": {"bulk_modulus_GPa": 113, "shear_modulus_GPa": 55.7, "young_modulus_GPa": 143, "poisson_ratio": 0.29, "elastically_stable": true, "elastic_constants_GPa": {"C11": 202, "C12": 60.4, "C13": 71.5, "C22": 192, "C23": 80.2, "C33": 198, "C44": 49.3, "C55": 65.9, "C66": 41.7}, "density_g_per_cm3": 5.83, "hydrostatic_bulk_modulus_GPa": 113, "bulk_modulus_bounds_GPa": [113, 113], "shear_modulus_bounds_GPa": [54.7, 56.7], "universal_anisotropy_index": 0.18, "bulk_over_shear_modulus": 2.03, "young_moduli_along_x_y_z_GPa": [170, 154, 152], "linear_compressibilities_along_x_y_z_per_TPa": [3.07, 3.12, 2.68], "longitudinal_sound_speed_km_per_s": 5.66, "transverse_sound_speed_km_per_s": 3.09, "mean_sound_speed_km_per_s": 3.45, "debye_temperature_K": 417, "minimum_lattice_thermal_conductivity_W_per_m_K": 1.1}, "ground_state": {"method": "r²SCAN", "program": "dft", "energy_above_hull_meV_per_atom": 0, "magnetic_order": "none"}, "run_times": {"this_property": ["r²SCAN relaxation in a fixed cell for the elastic constants, 7 runs (28 atoms, 48 k-points): from 16 s (2 steps) to 55 s (5 steps) on 16 vCPUs (AMD EPYC), summing to 4.6 min."]}}